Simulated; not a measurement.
{"formula": "LaScMgSn2", "space_group": "I-4m2", "property": "Bader charges", "method": {"name": "r²SCAN, with Bader's analysis of the density", "program": "our DFT code", "known_error": "In our tests on over 100 crystals, our DFT code's and VASP's mean charges of an element differed by 0.01 e in the median, and by about 0.3 e at most, in perchlorates, where our DFT code's match a calculation with all the electrons."}, "notes": ["A Bader charge is not an oxidation state: in a salt it's usually smaller, and in an alloy it also counts how the atoms share the space.", "Our own script averages the atoms' charges, and gives any maximum of the density on a bond between two like atoms of a non-metal or metalloid to those atoms.", "Electrons between the atoms, as in an electride, count as an atom's unless the density has a maximum there.", "The values leave out spin–orbit coupling."], "values": {"mean_charges_e": {"La": 1.45, "Sc": 1.35, "Mg": 1.44, "Sn": -2.12}, "mean_basin_volumes_Å3": {"La": 26.8, "Sc": 14.3, "Mg": 7.9, "Sn": 43.4}}, "structure": {"cell": {"a": 4.594, "c": 12.86}, "sites": [["La", "2a", 0, 0, 0], ["Sc", "2c", 0, 0.5, 0.25], ["Mg", "2d", 0, 0.5, 0.75], ["Sn", "4e", 0, 0, 0.3874]], "relaxed_in": "r²SCAN", "starting_structure": "a calculated one from the Alexandria database"}, "ground_state": {"method": "r²SCAN", "program": "our DFT code", "energy_above_hull_meV_per_atom": 64, "magnetic_order": "none"}, "run_times": {"this_property": ["Our DFT code, r²SCAN single point with Bader charges (5 atoms, 800 k-points): 20 s on 4 vCPUs (AMD EPYC)."]}}